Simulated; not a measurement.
{"formula": "K2ReF6", "space_group": "P-3m1", "property": "band gap and magnetic moments under pressure", "method": {"name": "r²SCAN, from cells of slightly less and more volume with the shape and atoms relaxed, at 0 K", "program": "our DFT code", "known_error": "In our tests of r²SCAN on nine mostly stiff crystals without moments, the gap's dE/d ln V was on average 1.0 eV from the measured one and its dE/dP 7 meV per GPa, though a soft crystal's error per GPa can be many times that, and those tests say nothing of a magnet's slopes."}, "notes": ["The slopes leave out spin–orbit coupling, which can change them.", "The remaining notes are on the crystal's structure and ground state.", "With spin–orbit coupling a gap in r²SCAN is usually too narrow, so it needn't be nearer the real one than the gap without.", "The magnetic orders were compared without spin–orbit coupling, which is strong on Re, and can change which is lowest.", "r²SCAN can choose the wrong magnetic order, or give one to a crystal that really has none."], "caution": "Some of these results are doubtful; see the notes after them.", "structure": {"cell": {"a": 5.851, "c": 4.523}, "sites": [["K", "2d", "1/3", "2/3", 0.2909], ["Re", "1a", 0, 0, 0], ["F", "6i", 0.164, 0.836, 0.7699]], "relaxed_in": "r²SCAN", "starting_structure": "a measured one from the Crystallography Open Database"}, "values": {"gap_slope_with_pressure_meV_per_GPa": -17.1, "gap_slope_with_log_volume_eV": 0.57, "least_direct_gap_slope_with_log_volume_eV": 0.46, "log_moment_slope_with_log_volume": 0.01, "hydrostatic_bulk_modulus_GPa": 33.3}, "ground_state": {"method": "r²SCAN", "program": "our DFT code", "energy_above_hull_meV_per_atom": 0, "band_gap_eV": 2.63, "band_gap_with_spin_orbit_eV": 2.31, "magnetic_order": "antiferromagnetic"}, "notes_on_the_results": {"notes": ["With 2% less and more volume (steps of 0.02 in ln V), and the shape and atoms relaxed, in the same magnetic order, the pressure changes by +0.70 and −0.63 GPa, which is a bulk modulus of 33.3 GPa. Each 1% of volume changes a by 0.28% and c by 0.45%.", "The r²SCAN gap changes by −12 meV when squeezed and by +11 meV when stretched, so dE/d ln V is 0.57 eV and dE/dP is −17.1 meV per GPa.", "The least direct gap changes by −9 meV when squeezed and by +9 meV when stretched, so its dE/d ln V is 0.46 eV and its dE/dP is −13.7 meV per GPa.", "The integral of the spin density's size, which is 0.34 μB per atom, changes by −0.03% when squeezed and by +0.03% when stretched, so d ln m/d ln V is 0.01.", "A slope of under 1 eV in the volume is within the method's error, so even its sign is unsure.", "The remaining notes are on the crystal's structure and ground state.", "Only estimates put some other structures of this formula higher, so one may still be lower. They rest partly on stored DFT results in our DFT code's r²SCAN+rVV10 and VASP's r²SCAN, shifted by a fit to the scale of our DFT code's r²SCAN, and partly on a structure that a learned potential relaxed, and DFT didn't.", "Without a U, the gap in r²SCAN of a compound with moments on an open d shell can be several times too narrow."]}, "run_times": {"this_property": ["Our DFT code, r²SCAN relaxation in a fixed cell, 7 runs (18 atoms, 160 k-points, spin-polarised): from 14 s (1 step) to 26 s (3 steps) on 16 vCPUs (AMD EPYC), summing to 2.5 min.", "Our DFT code, r²SCAN single point with band energies, 3 runs (18 atoms, 160 k-points, bands at 59 k-points, spin-polarised): 14 to 24 s each on 16 vCPUs (AMD EPYC), summing to 58 s.", "Together these used 55 vCPU-minutes."]}}